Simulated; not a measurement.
{"formula": "MgAu5Ge", "space_group": "P4/mmm", "property": "plasma frequency and Fermi velocity", "method": {"name": "r²SCAN", "program": "The DFT code and BoltzTraP2 26.3.1", "known_error": "In our tests on 28 metals, its plasma frequencies missed the measured ones by 13% in the median and were mostly too high, most of all in the magnets Fe and FeSn, at 1.7 and 2.6 times the measured."}, "notes": ["BoltzTraP2 interpolated the bands from 999 irreducible k-points. The sums over the Fermi surface are at 300 K, without spin–orbit coupling. The plasma frequency is Drude's, unscreened. All electrons are taken to have one mean free path λ, which isn't calculated. Correlations that make electrons heavier are left out."], "structure": {"cell": {"a": 4.216, "c": 7.163}, "sites": [["Mg", "1a", 0, 0, 0], ["Au", "1c", 0.5, 0.5, 0], ["Au", "4i", 0, 0.5, 0.2753], ["Ge", "1d", 0.5, 0.5, 0.5]], "relaxed_in": "r²SCAN", "starting_structure": "a calculated one, made by putting other elements into a structure from the Materials Project or the Crystallography Open Database and relaxing it with the learned potential PET-OMat"}, "values": {"plasma_frequency_eV": 7.45, "rms_fermi_velocity_1e5_m_per_s": 10.9, "resistivity_times_mean_free_path_1e-16_ohm_m2": 10.2, "lowest_plasma_frequency_eV": 7.23, "highest_plasma_frequency_eV": 7.56, "resistivity_times_mean_free_path_along_best_axis_1e-16_ohm_m2": 9.94, "resistivity_times_mean_free_path_along_worst_axis_1e-16_ohm_m2": 10.8}, "ground_state": {"method": "r²SCAN", "program": "dft", "energy_above_hull_meV_per_atom": 62, "magnetic_order": "none"}, "notes_on_the_results": {"notes": ["The plasma frequency is 7.56 eV in the ab plane and 7.23 along c, with a root mean square of 7.45. On their own k-mesh, these sums have 0.33 states per eV and atom at the Fermi level.", "The resistivity times λ is 9.94 × 10⁻¹⁶ Ω m² in the ab plane and 10.8 along c, with a harmonic mean of 10.2."]}, "run_times": {"this_property": ["r²SCAN single point with band energies, 2 runs (7 atoms, 384 k-points): 13 s (bands at 160 k-points) and 15 s (bands at 72 k-points) on 4 vCPUs (AMD EPYC).", "r²SCAN single point with band energies, 5 runs (7 atoms, 384 k-points): from 8 s (bands at 390 k-points) to 15 s (bands at 320 k-points) on 16 vCPUs, summing to 58 s.", "BoltzTraP2, band interpolation and Boltzmann transport, 4 runs (7 atoms, 5 bands): from 10 s (72 irreducible k-points) to 19 s (999 irreducible k-points) on 4 vCPUs (Intel Xeon), summing to 52 s.", "Together these used 21 vCPU-minutes."]}}